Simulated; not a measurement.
{"formula": "Ca8GaGe2", "space_group": "C2/m", "property": "electric field gradients and quadrupole couplings", "method": {"name": "r²SCAN", "program": "dft", "known_error": "These runs use the DFT code's usual PAW data, as the ground state did."}, "notes": ["The gradients are for atoms at rest. Vzz is the tensor's principal value of largest size. A coupling is the size of eQVzz/h, for the isotope's tabulated quadrupole moment Q (Stone, IAEA, INDC(NDS)-0833, 2021). A site's number counts its element's sites in the structure's order.", "The gradients are those of the magnetic state, whose order, uneven filling of the orbitals or slight distortion can give a site a gradient or an asymmetry that the structure's symmetry forbids. Where it makes a site's atoms differ, the largest is given. An NQR line leaves out the hyperfine field of that order, which would split it."], "caution": "Some of these results are doubtful; see the notes after them.", "values": {"sites": {"Ca1": {"Vzz_1e21_V_per_m2": -1.35, "asymmetry": 0.49, "isotope": "43Ca", "quadrupole_coupling_size_MHz": 1.33, "highest_NQR_line_MHz": 0.278}, "Ca2": {"Vzz_1e21_V_per_m2": -1.21, "asymmetry": 0.27, "isotope": "43Ca", "quadrupole_coupling_size_MHz": 1.19, "highest_NQR_line_MHz": 0.253}, "Ca3": {"Vzz_1e21_V_per_m2": 1.38, "asymmetry": 0.16, "isotope": "43Ca", "quadrupole_coupling_size_MHz": 1.37, "highest_NQR_line_MHz": 0.292}, "Ca4": {"Vzz_1e21_V_per_m2": 1.94, "asymmetry": 0.3, "isotope": "43Ca", "quadrupole_coupling_size_MHz": 1.91, "highest_NQR_line_MHz": 0.405}, "Ga": {"Vzz_1e21_V_per_m2": 5.08, "asymmetry": 0.74, "Vzz_axis": "at 78° to its shortest bond (to Ca)", "isotope": "69Ga", "quadrupole_coupling_size_MHz": 21.0, "highest_NQR_line_MHz": 11.4}, "Ge": {"Vzz_1e21_V_per_m2": 1.72, "asymmetry": 0.88, "isotope": "73Ge", "quadrupole_coupling_size_MHz": 8.17, "highest_NQR_line_MHz": 1.27}}}, "structure": {"cell": {"a": 19.139, "b": 5.076, "c": 7.127, "beta": 103.67}, "sites": [["Ca", "4i", 0.0916, 0, 0.4426], ["Ca", "4i", 0.1637, 0, 0.9634], ["Ca", "4i", 0.2887, 0, 0.6819], ["Ca", "4i", 0.4628, 0, 0.2045], ["Ga", "2a", 0, 0, 0], ["Ge", "4i", 0.307, 0, 0.2753]], "relaxed_in": "r²SCAN", "starting_structure": "a calculated one from the Alexandria database"}, "ground_state": {"method": "r²SCAN", "program": "dft", "energy_above_hull_meV_per_atom": 76, "magnetic_order": "ferromagnetic"}, "notes_on_the_results": {"notes": ["By Löwdin's projections in the DFT code, Ga's p orbital along the axis of Vzz holds 0.94 electrons, and the two across it 1.04 each on average. These counts move charge from anions to cations, so they compare only between sites with like neighbours, and to about 0.03 electron. In our tests an imbalance of under 0.2 electron followed the gradient poorly.", "At Ca1, Ca2, Ca3, Ca4 and Ge, a coarser mesh of k-points may change the gradient by up to a quarter, or by 0.04 × 10²¹ V/m² where it is small.", "Where the asymmetry is near 1, Vzz's sign and axis say little.", "The remaining notes are on the crystal's structure and ground state.", "DFT often gives a metal weak moments that the real one lacks, so this one's may not be real."]}, "run_times": {"this_property": ["r²SCAN single point with electric field gradients (11 atoms, 648 k-points, spin-polarised): 2.7 min on 16 vCPUs (Intel Xeon).", "r²SCAN single point with electric field gradients on a coarser k-mesh as a check (11 atoms, 280 k-points, spin-polarised): 62 s on 16 vCPUs (Intel Xeon).", "r²SCAN single point, 2 runs (11 atoms, 280 k-points, spin-polarised): 63 s to 3.9 min each on 16 vCPUs (AMD EPYC).", "Together these used 2.3 vCPU-hours."]}}